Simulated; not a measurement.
{"material": "P-3m1 Sb₂Te(0001) on Pm-3m TbMg(110)", "family": "joints between two conductors", "design": {"substrate": "TbMg", "film": "Sb2Te", "fit": 1}, "method": "One abrupt interface between two stoichiometric slabs in vacuum, at 0 K, with the film strained to the substrate. Indices are on the axes of each space group's standard setting. Each crystal was relaxed beforehand in r²SCAN+rVV10 in VASP. The learned potential PET-MAD ranked its faces and endings, and with D3 chose the arrangement, and but for magnetic metals and some other magnets set the film's thinning and inner displacements and each slab's far face, which DFT holds as they are. r²SCAN+rVV10 in our DFT code (PAW, 480 eV, dipole correction) relaxed up to 6 Å on each side of the interface, and the same atoms of each slab alone, for up to three pairs of endings. The values are those of the pair with the highest work of separation less the cost of its two cuts, which is the potential's less what the bare slabs gain in DFT.", "check_against_measurements": {"summary": "The works were compared with published values for 30 pairs. The 6 pairs of solid elements, whose values rest on estimated surface energies, were 0.27 J/m² off (root mean square), but the 24 of a metal on a carbide, nitride or boride, mostly measured as liquid drops and then raised by 28% (the median by which the solid metals' calculated surface energies exceed their liquids' measured surface tensions), were 1.3 J/m² too high on average, and their differences hardly beat predicting none (1.15 against 1.26 J/m²). The work functions of 41 faces, nearly all of elements, were 0.31 eV off, and 0.11 eV too low on average. Works between other compounds, and the distance, are unchecked. About a fifth of the library was added after this comparison: most of its magnets, ordered alloys and semimetals, every crystal of over 24 atoms, and those with Pr, Nd or a noble gas.", "properties": {"work of separation": {"bar": "missed, with an error in a change of 1.18 J/m², against a bar of 0.45 and 1.44 for predicting no change", "least_change_taken_as_resolved": "1.45 J/m²"}, "contact potential": {"bar": "missed, with an error in a change of 0.41 eV, against a bar of 0.30 and 0.82 for predicting no change", "least_change_taken_as_resolved": "0.45 eV"}}}, "known_limit": "Where our DFT code holds a lanthanide's 4f shell in the core, it uses pslibrary's PAW files with an added f projector. That projector was set by agreement with VASP, so a repeat in VASP isn't wholly independent.", "warnings": ["The 4f electrons of Tb are held in the core, as for a trivalent atom, by pslibrary's PAW files with an added f projector that was set by agreement with VASP.", "Nothing tests how far the two crystals would react in time, or whether this interface could be grown. Other faces, endings or oxygen contents can give very different values."], "caution": "Some of these results are doubtful; see the notes after them.", "substrate": {"formula": "TbMg", "space_group": "Pm-3m", "lattice_lengths_A": [3.788, 3.788, 3.788], "face": "(110)", "cells_in_the_ending": 1, "outer_planes_before_relaxing": "TbMg, TbMg at 2.7 Å", "on_the_relaxed_bare_face": "each element's outermost atom lies at a depth of 0.0 Å for Mg and 0.3 Å for Tb", "bare_work_function_eV": 3.7}, "film": {"formula": "Sb2Te", "space_group": "P-3m1", "lattice_lengths_A": [4.316, 4.316, 17.768], "face": "(0001)", "cells_in_the_ending": 1, "outer_planes_before_relaxing": "Te, Sb at 1.7 Å", "on_the_relaxed_bare_face": "each element's outermost atom lies at a depth of 0.0 Å for Te and 1.7 Å for Sb", "note": "The lattice lengths are the unstrained crystal's, and the bare levels the strained film's.", "bare_work_function_eV": 4.47}, "fit": "5 cells of Sb₂Te(0001) on 4 of TbMg(110), with [1-100] along [001], in 81.2 Å² and 85 atoms; the film is strained by +1.4% and −0.7% in the plane and −0.3% along its normal", "values": {"work_of_separation_J_per_m2": 1.98, "shortest_distance_across_A": 2.78, "contact_potential_eV": 0.77}, "standard_errors": {}, "definitions": {"work_of_separation_J_per_m2": "The energy to part the interface into two relaxed slabs, with the film still strained.", "shortest_distance_across_A": "The shortest distance between an atom of the substrate and one of the film.", "contact_potential_eV": "The film's work function less the substrate's, on the bare faces that join."}, "search": ["the learned potential PET-MAD, with D3's dispersion, relaxed 32 placings of 2 pairs of endings, and has a work of separation of 1.85 J/m² for this one", "TbMg ends, before relaxing and in one cell of its face, in TbMg, TbMg at 2.7 Å", "Sb₂Te ends, before relaxing and in one cell of its face, in Te, Sb at 1.7 Å", "the potential has no spin, and was given Y in place of Tb"], "other_endings": ["in the same DFT with Sb₂Te ending in Sb, Sb at 1.5 Å, which ranks 0.63 J/m² behind: contact potential +0.69 eV and work of separation 1.35 J/m², with a bare work function of 4.39 eV for Sb₂Te and Sb–Mg nearest across (its joined cell's furthest atom, of Mg, moved 0.41 Å)"], "bonding": "shortest distance across 2.78 Å (Sb–Mg, the film's atom first); contacts within 1.17 times their covalent radii and 0.7 Å of both atoms' shortest: Sb–Mg 1.2 per nm² at 2.78 Å, Te–Mg 4.9 per nm² at 2.79–2.81 Å, Te–Tb 16.0 per nm² at 2.99–3.31 Å, Sb–Tb 4.9 per nm² at 3.19–3.42 Å", "structure": {"cell_A": [[-7.577, 0.0, 0.0], [-3.788, -10.715, 0.0], [0.0, 0.0, 43.2]], "symbols": "Tb Mg Tb Mg Tb Mg Tb Mg Tb Mg Tb Mg Tb Mg Tb Mg Tb Mg Tb Mg Tb Mg Tb Mg Tb Mg Tb Mg Tb Mg Tb Mg Tb Mg Tb Mg Tb Mg Tb Mg Sb Sb Sb Sb Te Sb Te Sb Te Sb Sb Sb Sb Te Sb Te Sb Te Sb Sb Sb Sb Te Sb Te Sb Te Sb Sb Sb Sb Te Sb Te Sb Te Sb Sb Sb Sb Te Sb Te Sb Te", "substrate_atoms": 40, "positions_from_the_learned_potential_A": [[-7.58, -5.37, 7.58], [-5.68, -2.69, 7.42], [-7.58, -2.68, 10.09], [-5.68, -5.36, 10.18], [-7.58, -5.36, 12.82], [-5.68, -2.68, 12.82], [-7.62, -2.82, 15.23], [-5.58, -5.3, 15.72], [-7.48, -5.35, 18.45], [-6.15, -2.58, 17.75], [-3.79, -5.37, 7.58], [-1.9, -2.69, 7.42], [-3.79, -2.68, 10.09], [-1.89, -5.36, 10.18], [-3.79, -5.36, 12.82], [-1.89, -2.68, 12.82], [-3.82, -2.59, 15.45], [-1.94, -5.4, 15.75], [-3.57, -4.44, 18.62], [-1.51, -2.36, 17.74], [-3.79, -0.01, 7.58], [-5.68, -8.05, 7.42], [-7.58, -8.04, 10.09], [-1.89, -0.0, 10.18], [-3.79, 0.0, 12.82], [-5.68, -8.04, 12.82], [-7.5, -8.09, 15.61], [-1.79, -0.08, 15.61], [-4.14, -0.52, 18.54], [-4.9, -7.11, 18.03], [-7.58, -0.01, 7.58], [-9.47, -8.05, 7.42], [-3.79, -8.04, 10.09], [-5.68, -0.0, 10.18], [0.0, 0.0, 12.82], [-9.47, -8.04, 12.82], [-3.74, -8.03, 15.33], [-5.91, -0.03, 15.77], [-4.34, -10.15, 18.72], [-9.77, -7.78, 18.09], [-4.46, -1.53, 35.78], [-6.97, -1.53, 34.27], [-5.69, -3.67, 31.97], [-4.41, -1.53, 30.47], [-6.95, -1.53, 27.92], [-5.68, -3.68, 26.23], [-4.44, -1.53, 24.23], [-6.88, -1.46, 22.51], [-5.82, -3.58, 20.43], [-8.25, -3.68, 35.78], [-3.18, -3.67, 34.27], [-9.47, -5.81, 31.97], [-8.2, -3.67, 30.47], [-3.16, -3.67, 27.92], [-9.47, -5.82, 26.23], [-8.24, -3.68, 24.31], [-3.1, -3.78, 22.66], [-9.49, -5.97, 20.67], [-8.25, -7.96, 35.78], [-3.18, -7.96, 34.27], [-9.47, -10.1, 31.97], [-8.2, -7.96, 30.47], [-3.16, -7.96, 27.92], [-9.47, -10.11, 26.23], [-8.1, -7.95, 24.22], [-4.7, -7.78, 21.1], [-9.68, -10.08, 20.75], [-4.46, -5.82, 35.78], [-6.97, -5.82, 34.27], [-5.69, -7.96, 31.97], [-4.41, -5.82, 30.47], [-6.95, -5.82, 27.92], [-5.68, -7.96, 26.23], [-4.41, -5.82, 24.3], [-6.72, -6.01, 22.29], [-7.14, -8.45, 18.68], [-4.46, -10.1, 35.78], [-6.97, -10.1, 34.27], [-1.9, -1.53, 31.97], [-4.41, -10.1, 30.47], [-6.95, -10.1, 27.92], [-1.9, -1.53, 26.23], [-4.39, -10.09, 24.27], [-6.56, -9.73, 22.34], [-2.02, -1.61, 20.41]], "relaxed_positions_A": [[-7.58, -5.37, 7.58], [-5.68, -2.69, 7.42], [-7.58, -2.68, 10.09], [-5.68, -5.36, 10.18], [-7.58, -5.36, 12.82], [-5.68, -2.68, 12.82], [-7.61, -2.63, 15.22], [-5.74, -5.29, 15.67], [-7.4, -5.62, 19.21], [-6.11, -3.01, 17.74], [-3.79, -5.37, 7.58], [-1.9, -2.69, 7.42], [-3.79, -2.68, 10.09], [-1.89, -5.36, 10.18], [-3.79, -5.36, 12.82], [-1.89, -2.68, 12.82], [-3.79, -2.6, 15.49], [-1.73, -5.35, 15.96], [-3.56, -4.7, 18.82], [-1.54, -2.5, 17.85], [-3.79, -0.01, 7.58], [-5.68, -8.05, 7.42], [-7.58, -8.04, 10.09], [-1.89, -0.0, 10.18], [-3.79, 0.0, 12.82], [-5.68, -8.04, 12.82], [-7.51, -8.16, 15.63], [-1.78, -0.02, 15.72], [-4.33, -0.81, 18.87], [-5.12, -7.21, 17.62], [-7.58, -0.01, 7.58], [-9.47, -8.05, 7.42], [-3.79, -8.04, 10.09], [-5.68, -0.0, 10.18], [0.0, 0.0, 12.82], [-9.47, -8.04, 12.82], [-3.66, -7.99, 15.22], [-5.89, -0.01, 15.95], [-4.44, -10.19, 18.92], [-9.81, -7.92, 18.03], [-4.65, -1.5, 36.08], [-7.16, -1.5, 34.57], [-5.88, -3.64, 32.27], [-4.61, -1.5, 30.77], [-7.15, -1.5, 28.22], [-5.88, -3.65, 26.54], [-4.64, -1.47, 24.47], [-7.1, -1.36, 22.77], [-5.72, -3.34, 20.5], [-8.44, -3.65, 36.08], [-3.38, -3.64, 34.57], [-9.67, -5.79, 32.27], [-8.39, -3.65, 30.77], [-3.36, -3.64, 28.22], [-9.67, -5.79, 26.54], [-8.41, -3.7, 24.53], [-3.31, -3.78, 22.96], [-9.68, -6.12, 21.19], [-8.44, -7.93, 36.08], [-3.38, -7.93, 34.57], [-9.67, -10.07, 32.27], [-8.39, -7.93, 30.77], [-3.36, -7.93, 28.22], [-9.67, -10.08, 26.54], [-8.44, -7.99, 24.72], [-4.64, -7.3, 20.36], [-9.78, -10.09, 20.96], [-4.65, -5.79, 36.08], [-7.16, -5.79, 34.57], [-5.88, -7.93, 32.27], [-4.61, -5.79, 30.77], [-7.15, -5.79, 28.22], [-5.88, -7.93, 26.54], [-4.45, -5.81, 24.7], [-6.59, -6.45, 22.19], [-7.21, -8.68, 18.76], [-4.65, -10.08, 36.08], [-7.16, -10.07, 34.57], [-2.09, -1.5, 32.27], [-4.61, -10.07, 30.77], [-7.15, -10.07, 28.22], [-2.09, -1.5, 26.54], [-4.56, -9.97, 24.45], [-6.93, -9.24, 22.66], [-2.0, -1.79, 20.53]], "largest_force_eV_per_A": 0.041}, "notes_on_the_results": {"warnings": ["Sb₂Te has few states at its Fermi level, which its faces, strain or doping can therefore move, and it's calculated without spin–orbit coupling.", "The joined cell has rearranged, moving an atom of Tb in TbMg by 1.2 Å and an atom of Sb in Sb₂Te by 2.7 Å, and another search could end elsewhere.", "The crystals have begun to react or mix, and the values include that. These atoms have lost at least half of their shortest bonds to their own crystal, and are bonded to the other: 1 Sb of Sb₂Te (from Te to Mg) and 1 Te of Sb₂Te (from Sb to Mg).", "In the joined cell, through much of the slab of TbMg, some distances between neighbours have changed by about 0.3 Å beyond any strain, so it may no longer have the structure that is named."]}, "run_times": ["structure search with the learned potential PET-MAD and D3 (85 atoms): 136 s on 16 vCPUs (AMD EPYC).", "r²SCAN+rVV10 relaxation of a slab in our DFT code, 5 runs (40 to 85 atoms): 41 to 352 s each on 16 vCPUs (AMD EPYC).", "r²SCAN+rVV10 single point of a slab in our DFT code, 5 runs (40 to 85 atoms): 115 to 600 s each on 16 vCPUs (AMD EPYC)."]}